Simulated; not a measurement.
{"formula": "NbRhGa", "space_group": "P-6m2", "property": "electric field gradients and quadrupole couplings", "method": {"name": "r²SCAN", "program": "dft", "known_error": "In our tests on 74 crystals, 83 quadrupole couplings of various elements lay typically 10% from the measured ones, and within 25% four times in five, though small ones can be far off."}, "notes": ["The gradients are for atoms at rest. Vzz is the tensor's principal value of largest size. A coupling is the size of eQVzz/h, for the isotope's tabulated quadrupole moment Q (Stone, IAEA, INDC(NDS)-0833, 2021)."], "caution": "Some of these results are doubtful; see the notes after them.", "values": {"sites": {"Nb": {"Vzz_1e21_V_per_m2": -6.88, "asymmetry": 0.0, "isotope": "93Nb", "quadrupole_coupling_size_MHz": 53.2, "highest_NQR_line_MHz": 8.87}, "Rh": {"Vzz_1e21_V_per_m2": 3.67, "asymmetry": 0.0}, "Ga": {"Vzz_1e21_V_per_m2": 12.3, "asymmetry": 0.0, "Vzz_axis": "along c", "isotope": "69Ga", "quadrupole_coupling_size_MHz": 50.8, "highest_NQR_line_MHz": 25.4}}}, "structure": {"cell": {"a": 4.323, "c": 2.829}, "sites": [["Nb", "1a", 0, 0, 0], ["Rh", "1d", "1/3", "2/3", 0.5], ["Ga", "1f", "2/3", "1/3", 0.5]], "relaxed_in": "r²SCAN", "starting_structure": "a calculated one from the Alexandria database"}, "ground_state": {"method": "r²SCAN", "program": "dft", "energy_above_hull_meV_per_atom": 54, "magnetic_order": "none"}, "notes_on_the_results": {"notes": ["By Löwdin's projections, Ga's p orbital along the axis of Vzz holds 0.68 electrons, and the two across it 0.88 each on average. These counts move charge from anions to cations, so they compare only between sites with like neighbours, and to about 0.03 electron. In our tests such counts followed large changes of a gradient, but not always those of about 10%.", "At Nb and Rh, a coarser mesh of k-points may change the gradient by up to a quarter, or by 0.04 × 10²¹ V/m² where it is small.", "The remaining notes are on the crystal's structure and ground state.", "The crystal lies 54 meV per atom above another structure of this formula, one from OQMD in space group P6_3/mmc."]}, "run_times": {"this_property": ["r²SCAN single point with electric field gradients (3 atoms, 26,364 k-points): 15 s on 16 vCPUs (Intel Xeon).", "r²SCAN single point with electric field gradients (3 atoms, 10,469 k-points): 30 s on 4 vCPUs (Intel Xeon).", "r²SCAN single point (3 atoms, 5,175 k-points): 17 s on 4 vCPUs (Intel Xeon).", "Together these used 7.1 vCPU-minutes."]}}